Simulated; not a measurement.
{"formula": "Er3Ga5O12", "space_group": "Ia-3d", "property": "orbital make-up of the electronic states", "method": {"name": "r²SCAN, with Löwdin's projections of the states", "program": "our DFT code", "known_error": "In our tests on 61 crystals, our DFT code and VASP agreed within 0.05 eV on a centre and 1 point on a share nine times in ten, but another choice of orbitals often changes a share by 10 to 60% of itself, and typically moves a centre by 0.1 eV, or by 0.3 for an early metal's d and 0.7 for a metal's p."}, "notes": ["Our DFT code projects the states on free atoms' orbitals, made orthogonal by Löwdin's method, and our own script averages over energy, so counts and shares are approximate.", "A shell's centre is the mean energy of the middle 80% of its filled states, over all its element's atoms, and its marks are the means around their 10% and 90% points. Its count includes its share of the bonds, so a formally empty shell has one too.", "What a shell has below the lowest energy that is counted, as in the 2s bands of N, O and F, is left out, so its count can be short.", "Energies are from the valence-band top, and states are counted down to −12 eV, or −17 for Ga 4s. A shell may have gaps between its marks, so its centre is a mean and needn't be a level. Weight in a distant band can pull a mark far out, and the centre too.", "The shares of the highest filled and the lowest empty state are means over any states that are degenerate with them. Those within 0.3 eV can differ, since a flatter band nearby can outweigh that state.", "The d shell of Er is wide enough to take in part of the neighbours' states, so its weight in the filled states can be too high.", "The remaining notes are on the crystal's structure and ground state.", "Er is calculated as trivalent, with its 4f electrons held in the core, so their moment and levels are left out. Its PAW file is pslibrary's, regenerated with an added f projector that was set by agreement with VASP.", "The gap in r²SCAN is usually too narrow, but the 4f levels that are left out, above all Pr's and Tb's, can really lie inside a wide gap, and make the real one narrower still."], "caution": "Some of these results are doubtful; see the notes after them.", "structure": {"cell": {"a": 12.203}, "sites": [["Er", "24c", 0.125, 0, 0.25], ["Ga", "16a", 0, 0, 0], ["Ga", "24d", 0.375, 0, 0.25], ["O", "96h", 0.0269, 0.0565, 0.6503]], "relaxed_in": "r²SCAN", "starting_structure": "a measured one from the Crystallography Open Database"}, "values": {"filled_shells": {"Er 5d": {"electrons_per_atom": 1.1, "centre_eV": -2.43, "lower_mark_eV": -5.0, "upper_mark_eV": -0.7}, "Ga 4s": {"electrons_per_atom": 0.5, "centre_eV": -5.1, "lower_mark_eV": -6.3, "upper_mark_eV": -2.8}, "Ga 4p": {"electrons_per_atom": 0.8, "centre_eV": -3.01, "lower_mark_eV": -4.8, "upper_mark_eV": -1.2}, "O 2p": {"electrons_per_atom": 5.0, "centre_eV": -1.81, "lower_mark_eV": -4.5, "upper_mark_eV": -0.3}}, "shares_within_0.3_eV_of_the_valence_band_top_percent": {"O 2p": 95, "Er 5d": 1, "the rest": 3}, "shares_within_0.3_eV_of_the_conduction_band_bottom_percent": {"Ga 4s": 38, "O 2p": 7, "Er 5d": 3, "Ga 4p": 1, "the rest": 50}, "shares_of_the_highest_filled_state_percent": {"O 2p": 96, "Er 5d": 1, "the rest": 3}, "shares_of_the_lowest_empty_state_percent": {"Ga 4s": 39, "O 2p": 4, "Er 5d": 3, "the rest": 54}}, "ground_state": {"method": "r²SCAN", "program": "our DFT code", "energy_above_hull_meV_per_atom": 0, "magnetic_order_without_4f_moments": "none"}, "notes_on_the_results": {"notes": ["The rest of the states lies in shells that aren't named, such as most elements' outer s, or in no orbital, as between the atoms. At the conduction-band bottom it is so large that the named shells are a poor description. Most metals' empty p shells aren't projected on, so their neighbours' counts and shares take in part of that weight."]}, "run_times": {"this_property": ["Our DFT code, r²SCAN single point with density of states (80 atoms, 3×3×3 k-mesh, 7×7×7 k-mesh for the density of states): 1.8 min on 16 vCPUs (AMD EPYC)."]}}